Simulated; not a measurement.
{"film": "amorphous In₂O₃ (in cells of 150 atoms)", "defect": "an oxygen vacancy", "series": "Oxygen vacancies in amorphous In₂O₃ (in cells of 150 atoms), from site to site", "method": "Plane-wave PAW DFT in our DFT code, at the one k-point (¼, ¼, ¼) and at the film's own fixed lattice. r²SCAN found the structures, with the middle of a smooth cutoff at 330 eV in the searches and then at 540 eV. HSE06, DD-PBE0 and HISS are single points at those structures, at 510 eV. DD-PBE0 has 1/ε∞ = 0.238 of exact exchange, by the film's calculated ε∞, and HISS is a double range-separated hybrid. An even number of electrons was relaxed without spin, and then tested for a lower magnetic state in r²SCAN, but in the hybrids only at saddles with a narrow gap. \"HSE06, relaxed\" is no single point, but has each structure converged again in HSE06. At each charge DFT relaxed starting structures about the site, and for a full shell that stayed there a learned potential proposed more. The lowest form at the site was taken, which needn't be the lowest in the cell. Where hops were searched, it then settled, step by step, into any lower minimum that it reaches with its electrons kept, either over less than 0.2 eV or, if that minimum is no hop away, by a way no higher than its lowest hop. Values are for the settled form unless they say otherwise. A vacancy lies at that O site of the perfect film which is left over when all O are matched to those by the least movement, so it can move while trapped electrons stay on some of the same metals. An ionised one often settles at another site, and its main level then includes that move. Annealing, which wasn't done, would let an ionised one find lower sites and the glass close up further about it, and so raise its levels. Where no other start held two electrons, some moved metals or an O by 1 to 3 Å to make room for them, and how fast such a form arises is unknown. A formation energy has the Fermi level at the conduction edge, counts O from ½O₂ and H from ½H₂ at rest, and has Kumagai and Oba's correction for a charge's images. A level (q/q′) is the Fermi level at which those charges tie. Levels are counted from the same method's conduction edge in the perfect cell, with its atoms at rest, so a negative one is in the gap and a positive one in the band. That edge is at Γ, from a 2×2×2 mesh. Electrons that spread over more than a quarter of the atoms are the band's, and give no value. Atoms' shares and charges, lengths and harmonic wavenumbers are r²SCAN's. A free energy adds the ideal gas and three modes for each atom that comes or goes, and no other change in the film's vibrations or edges. To see whether the glass itself had relaxed, each full shell's form was undone, with any missing O put back in the best of up to 25 holes. A form one hop away wasn't, and may include such a gain. It's the end of one of the lowest few hops, and others may end lower. A metal counts as bonded to O and to H within 2.65 and 2.45 Å for In. A bond to O is broken or made if it passes that by 0.15 Å on both sides. Coordinates are in Å from the O, the vacant site, the H or the middle of two H.", "film's_making": "The film is modelled by 6 cubic and periodic cells of 150 atoms, with no surface and no hydrogen of their own. They're fully oxidised (In at +3), so no cation dopes them, and they have no carriers. A learned potential cooled each from a melt, at 30 K/ps from 1,900 to 700 K, at no pressure. 6 more of this film's cells were dropped for beginning to crystallise. r²SCAN relaxed the cells to zero pressure, though a cube keeps a shear stress, mostly of 1 to 2 GPa, and aged them: it put a vacancy (neutral, and +2) or a proton at each O, or a hydride beside each metal atom, relaxed, undid that and relaxed again, and kept forms that were over 0.04 eV lower with no O–O or metal–metal bond. A wider search can still find lower ones. A sputtered or ALD film isn't made so, and its structure may differ.", "known_errors": "A random sample of defects was repeated, across some tens of amorphous oxides of In or Sn with various other cations. At the same structures, 34 r²SCAN levels differed in VASP by 0.03 eV, and 70 formation energies by 0.05 (root mean squares; 2 and 4% of the gap). From each method's conduction edge, 136 levels lay on average 0.53 eV higher in r²SCAN than in the RPA with G₀W₀'s edge, and 0.38 higher in HSE06 (20 and 14% of G₀W₀'s gap). DD-PBE0's and HISS's differed from the RPA's by 2 and 4% of it (root mean squares), though their gaps are 19 and 23% wider. None of those was a one-electron level, or that of a hydroxyl's own search. The following tests are of the same methods in amorphous In–Ga–Zn oxides, and not in this film. At 34 sites r²SCAN's search was repeated with twice the effort and another seed. Of their 60 forms, 49 kept their energy within 0.05 eV. Seven came out lower, by up to 0.4 eV (about 30% of r²SCAN's gap), and four higher, by up to 0.75. Forms in five compositions were relaxed again in cells eight times as large, in r²SCAN at the lower cutoff and with no new search. Some bare vacancies then gave their electrons to the band, and fell by 0.4 to 1.5 eV (30% of r²SCAN's gap or more), so the small cell can hold forms that a film wouldn't. They were all three neutral ones whose filled level lay within 0.3 eV of the conduction edge, three of 13 from there to 0.7, and seven of nine at +1 within 0.6, but none of 13 deeper forms. With electrons kept at the defect, 39 levels moved by 0.05 eV (root mean square; 4% of that gap), and 81 formation energies by 0.06, but 20 others, in which more than five atoms move over 0.5 Å, by 0.18 (15%). Where the ionised vacancy barely stays at its site, how far it settles depends on the search. ", "lab_check": "Nothing that this method gives for defects in this film has been checked against measurements. Against six measured amorphous oxides with Sn or Mg, HSE06's gaps were on average 31% too narrow, and HISS's and DD-PBE0's 12 and 15% off (root mean squares). What follows is of the same method in oxides of In, Ga and Zn alone. We found no measured thermodynamic level or formation energy of this defect in an amorphous film, so those and their trends with composition are unchecked. In crystalline ZnO, each method makes the vacancy deep, with no stable +1 charge, as is observed. Its filled level's depth there was 32% (1.0 eV) less than its absorption peak's energy in HSE06, which misses our bar of 0.8 eV, and 9 to 11% less in DD-PBE0 and HISS. With no bar set, 53 neutral vacancies' filled levels in amorphous InGaZnO₄ were compared with the mean optical depths of states in two sorts of transistor, which were put down to vacancies only by comparison with DFT. On average HSE06's were 17 and 31% too shallow, DD-PBE0's 36 and 13% too deep, and HISS's within 15%. HSE06's gap of amorphous InGaZnO₄ is 21% under measured ones, and DD-PBE0's and HISS's are 8 to 9% over.", "cell": {"atoms": "In60 O90", "side_Å": 12.49, "film's_density_g/cm³": 7.01}, "site": "cell 1, site 113 (In4), an O that was chosen at random, apart from its cell's others", "that_O_in_the_perfect_film": {"its_metals_(and_how_many_O_each_has)": "In at 2.15 Å (5 O), In at 2.15 Å (5 O), In at 2.19 Å (6 O), In at 2.48 Å (6 O)", "Bader_charge_e": -1.27, "electron's_potential_energy_over_the_mean_at_O_eV": -0.21, "atoms_within_3.5_Å_xyz": "O 0.00 0.00 0.00; In -0.65 0.91 1.84; In -1.79 -0.43 -1.12; In 1.21 -1.66 0.74; In 1.08 1.33 -1.80; O -1.09 1.35 -2.07; O 1.07 -0.13 2.62; O 1.18 -0.67 -2.58; O 3.07 -0.04 0.29; O -1.17 2.85 0.79; O 0.71 -3.07 -0.76; O -0.10 -2.41 2.17; O -2.62 0.40 2.01; O -2.75 -2.03 -0.16"}, "cell's_gap_eV": {"r²SCAN": 0.83, "HSE06": 1.78, "DD-PBE0": 2.35, "HISS": 2.74, "HSE06, relaxed": 1.85}, "calculated_static_permittivity_in_the_correction": 16.6, "charges": [{"charge": "+2", "starting_structures": "27, of which 11 went to another place or bonding", "has_settled_at_another_O_site": {"its_metals_(and_how_many_O_each_has)": "In at 2.04 Å (6 O), In at 2.09 Å (6 O), In at 2.11 Å (6 O)", "Bader_charge_e": -1.26, "electron's_potential_energy_over_the_mean_at_O_eV": 0.57}, "from_the_chosen_site_Å": 5.3, "film's_change": {"furthest_move": "O by 2.98 Å", "move_over_0.5_Å": "4 O", "bonds_broken": "6 In–O", "bonds_made": "7 In–O"}, "atoms_within_3.5_Å_xyz": "O 0.98 -1.38 -0.80; In -0.50 -0.28 -2.01; In 2.21 0.19 -0.01; In -0.61 0.08 2.18; O 0.13 1.76 -1.82; O 1.46 0.24 2.07; O -0.70 2.23 1.02; O -0.95 -2.31 1.17; O -2.55 0.30 -1.24; In -2.60 1.84 0.22; O -2.61 0.35 1.83; O 2.22 2.35 0.11; In -0.34 -3.24 -0.62; In 0.43 3.37 -0.38; O -1.71 -2.16 -2.14", "formation_energy_eV": {"r²SCAN": 1.29, "HSE06": 1.28, "DD-PBE0": 1.8, "HISS": 2.38, "HSE06, relaxed": 1.34}, "of_which_the_images'_correction_in_r²SCAN_eV": 0.33, "formation_energy_at_the_chosen_site,_before_it_settles_eV": {"r²SCAN": 2.54, "HSE06": 2.47, "DD-PBE0": 3.0, "HISS": 3.6, "HSE06, relaxed": 2.57}}, {"charge": "+1", "starting_structures": "5, of which 5 gave electrons to the conduction band", "no_form": "r²SCAN found none here, and the hybrids weren't tried."}, {"charge": "0", "starting_structures": "35, of which 11 gave electrons to the conduction band", "trapped_electrons": {"of_the_highest_filled_level": "In with 4 O has 18% (and gains 0.57 e), In with 4 O has 11% (and gains 0.36 e)", "closest_of_those_metals": "In–In at 3.15 Å, against 3.44 in the perfect film"}, "film's_change": {"furthest_move": "O by 0.61 Å", "move_over_0.5_Å": "2 O", "bonds_broken": "4 In–O", "bonds_made": "2 In–O"}, "atoms_within_3.5_Å_xyz": "In -1.67 -0.44 -0.88; In -0.72 0.93 1.79; In 1.21 -1.78 0.82; O -0.96 1.33 -1.98; O 2.68 -0.24 0.32; In 1.22 1.46 -1.95; O 0.93 -0.17 2.60; O 1.25 -0.60 -2.54; O -1.18 2.85 0.72; O 0.57 -3.06 -0.74; O -2.68 0.40 2.02; O -0.08 -2.57 2.26", "trapped_electrons'_Kohn–Sham_level_eV": {"r²SCAN": 0.02, "HSE06": -0.33, "DD-PBE0": -0.87, "HISS": -0.68, "HSE06, relaxed": -0.51}, "formation_energy_eV": {"r²SCAN": 3.71, "HSE06": 3.4, "DD-PBE0": 3.42, "HISS": 3.84, "HSE06, relaxed": 3.39}}], "level_(+2/0)_from_the_conduction_edge_eV": {"r²SCAN": 1.21, "HSE06": 1.06, "DD-PBE0": 0.81, "HISS": 0.73, "HSE06, relaxed": 1.02}, "stable_charge_at_the_conduction_edge,_before_any_hop": {"r²SCAN": "+2", "HSE06": "+2", "DD-PBE0": "+2", "HISS": "+2", "HSE06, relaxed": "+2"}, "those_methods_agree_on_it": true, "levels_with_every_charge_at_the_chosen_site_eV": {"(+2/0)": {"r²SCAN": 0.58, "HSE06": 0.46, "DD-PBE0": 0.21, "HISS": 0.12, "HSE06, relaxed": 0.41}}, "notes": ["At charge 0, in r²SCAN, the highest filled level lies over the conduction edge or within 0.3 eV of it, so in a larger cell the band may take its electrons.", "At charge 0, r²SCAN's search found a way under 0.2 eV high on which it gives electrons to the conduction band.", "At charge +2, a plain relaxation, as the O left it, took the vacancy to another site, and lower than its form at the chosen site settled, so it settled from there instead."], "note_on_the_runs": "A run of rough relaxations has up to four, with the time of all and the steps of the longest.", "run_times": ["rough r²SCAN relaxations of a search, in our DFT code, 26 runs (149 to 150 atoms): 38 to 1,695 s each on 4 vCPUs (AMD EPYC, Intel Xeon).", "relaxations with a learned potential, and not DFT, 2 runs (149 atoms): 3 to 6 s each on one shared H100.", "r²SCAN relaxation and single point, in our DFT code, 6 runs (149 to 150 atoms): 196 to 652 s each on 8 vCPUs (Intel Xeon).", "single points in HSE06, DD-PBE0, HISS, with the search for lower states, in our DFT code, 4 runs (149 to 150 atoms): 34 to 57 s each on one H100.", "HSE06 relaxation and single point, in our DFT code, 4 runs (149 to 150 atoms): 19 to 31 s each on one H100.", "the molecule O₂ in each method, in our DFT code (2 atoms): 202 s on 8 vCPUs (AMD EPYC).", "r²SCAN force constants by finite differences, in our DFT code (150 atoms): 171 s on 8 vCPUs (AMD EPYC).", "single points in r²SCAN, HSE06, DD-PBE0, HISS, with the search for lower states, in our DFT code (150 atoms): 1,943 s on 32 vCPUs (AMD EPYC).", "single points in HSE06, with the search for lower states, in our DFT code (150 atoms): 764 s on 32 vCPUs (AMD EPYC)."]}